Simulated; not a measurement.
{"formula": "C6H6AgNO3S", "space_group": "P2_1/c", "property": "point defect", "of": {"defect": "F on O's site", "site": ["O", "4e", 0.1067, 0.5046, 0.7608]}, "method": {"name": "r²SCAN+rVV10 supercell at one k-point, searched from several starting structures in PBEsol, relaxed in VASP, given its energies by single points in our DFT code, corrected for its size, and set against HSE06's band edges", "program": "VASP 6.6.1 for the supercells' structures, with our DFT code for their energies, our DFT code for the band edges and the permittivity, and pydefect 0.10.1 for the correction", "known_error": "Twenty donors' levels were 0.15 eV from measured ones on average, but the seven deeper than 0.1 eV were 0.4 off and the worst 1.4, and localised holes were up to 0.8 eV too deep; formation energies were 0.5 eV off for Schottky and Frenkel pairs, nearly all in halides, and a like calculation of neutral oxygen vacancies was 0.8 eV off. All those tests but the oxygen vacancies' had VASP's energies for the supercells, and not our DFT code's. The cells weren't relaxed again in our DFT code, which would usually change the energies only slightly."}, "notes": ["Charges from +1 to −1 were calculated, in a supercell of 72 atoms whose images lie 8.8 Å apart. There, at one mean-value k-point, away from Γ, VASP relaxed 13 defect structures with PBEsol, and then, with r²SCAN+rVV10, the best at each charge that the defect held. A relaxation stops, often at its first step in the second functional, once it is predicted to gain under 4 meV more in the first or 8 meV in the second, and that gain is counted. One that runs out of steps may have up to 50 meV left. The size correction (after Kumagai and Oba) uses a static permittivity of 4.2 to 5.2 by axis. Of three sites it is on the one that is lowest at a charge of +1, by 0.01 and 0.03 eV in PBEsol. Its other charges were started only there, and on another site its levels may differ.", "The remaining notes are on the crystal's structure and ground state.", "r²SCAN+rVV10 puts Cu's and Ag's filled d levels too high, so such a compound's gap is typically 0.6 to 1.1 eV too narrow, and can close."], "caution": "Some of these results are doubtful; see the notes after them.", "values": {"host_band_gap_eV": 4.22, "stable_charges": [1, 0, -1], "transition_levels": [{"charges": "+1/0", "above_valence_band_eV": null, "below_conduction_band_eV": null}, {"charges": "0/-1", "above_valence_band_eV": 2.11, "below_conduction_band_eV": 2.11, "kind": "hole localised at the defect"}], "formation_energy_with_fermi_level_at_valence_band_top_eV": {"+1": 0.41, "0": 1.62, "-1": 3.73}, "formation_energy_with_fermi_level_in_mid_gap_eV": 1.62, "growth_for_these_energies": {"chemical_potentials_from_elements_at_0_K_eV": {"F": -3.6, "O": -2.37}, "in_equilibrium_with": ["the phases into which the crystal would decompose, in its place", "elemental C", "solid H₂O from the Materials Project", "solid (NH₄)₄(CO₃)(HCO₃)₂·H₂O from the Materials Project", "solid NH₄F from the Materials Project", "solid NH₄HCO₃ from the Materials Project"]}, "unpaired_electrons": {"+1": 0, "0": 1, "-1": 0}}, "structure": {"cell": {"a": 9.104, "b": 8.778, "c": 9.383, "beta": 100.9}, "sites": [["Ag", "4e", 0.0398, 0.2173, 0.1153], ["C", "4e", 0.3257, 0.093, 0.6258], ["C", "4e", 0.3716, 0.615, 0.7571], ["C", "4e", 0.3812, 0.0334, 0.7633], ["C", "4e", 0.4224, 0.1648, 0.5476], ["C", "4e", 0.4265, 0.676, 0.8941], ["C", "4e", 0.4674, 0.5433, 0.6793], ["O", "4e", 0.1067, 0.5046, 0.7608], ["O", "4e", 0.1247, 0.7263, 0.2069], ["O", "4e", 0.1652, 0.5822, 0.5285], ["N", "4e", 0.1712, 0.0803, 0.5673], ["H", "4e", 0.127, -0.0101, 0.613], ["H", "4e", 0.1519, 0.0657, 0.4573], ["H", "4e", 0.3053, 0.522, 0.3231], ["H", "4e", 0.3513, 0.7319, 0.9546], ["H", "4e", 0.3789, 0.2103, 0.4403], ["H", "4e", 0.4221, 0.4945, 0.5744], ["S", "4e", 0.1792, 0.6202, 0.6827]], "relaxed_in": "r²SCAN+rVV10", "starting_structure": "a measured one from the Crystallography Open Database"}, "ground_state": {"method": "r²SCAN+rVV10", "program": "our DFT code", "energy_above_hull_meV_per_atom": 235, "magnetic_order": "none"}, "notes_on_the_results": {"notes": ["Aligned by the mean electrostatic potential, HSE06's valence-band top lies 0.51 eV below r²SCAN+rVV10's, and its conduction-band bottom 0.41 eV above r²SCAN+rVV10's, whose gap is 3.30 eV with the supercell's settings. Unless it is said below, a deep level stays put while those edges move, so its depth changes by that edge's shift.", "The formation energies and levels are from single points in our DFT code with r²SCAN+rVV10, at the same k-point, on the structures that VASP relaxed: the perfect cell's and the defect's at charges of +1, 0 and −1, and also as the trapped hole distorts it. The elements' energies are our DFT code's too, as the chemical potentials are. The structures, the spins, the orbitals that decide which states count and the relaxation that follows a capture are VASP's. So are r²SCAN's own gap and band edges above, and the energy by which the perfect crystal traps a carrier, which therefore compares only roughly with the energies here.", "The level (+1/0) isn't settled, since if the localised hole comes out too deep, it comes out too near the valence band. The crossing (+1/−1) doesn't depend on that, and lies 1.66 eV above the valence-band top. At the level (0/−1) the hole is localised on and around one Ag (one with 1 F, 1 N, 2 O and 1 S neighbours). Its energy is taken from the orbital that it empties, in the distorted cell with that orbital filled, since r²SCAN would spread it out, and moves with the valence-band top from r²SCAN to HSE06. In our tests holes that spread this far over their neighbours came out 0.2 to 0.3 eV too deep in a cell of the usual size.", "At a charge of +1, it has 1 S at 1.62 Å, where O had 1 S at 1.48 Å. At a charge of −1, it has 2 H at 1.44 to 1.75 Å, where O had 1 S at 1.48 Å (of which 1 S is now 2.76 Å away), and lies 1.2 Å off the site, and one H atom has moved 0.8 Å away from the defect's site. At a charge of 0 the defect has the localised hole. 40% of its orbital is on one Ag, with 16% on one S, 21% in all on two O and 8% on one F nearby. The Ag's bond to N, of 2.31 Å, lengthens by 0.06 Å, its bond to F, of 2.37 Å, shortens by 0.21 Å, its 2 bonds to O, of 2.46 to 2.49 Å, shorten by between 0.08 and 0.12 Å, and its bond to S, of 2.54 Å, shortens by 0.11 Å. The Ag moves 0.27 Å relative to those neighbours.", "By these energies the crystal can't form from H₂, N₂ and O₂ at 1000 K and 1 bar (−0.71 eV for H, −1.03 eV for N and −1.10 eV for O), so, of the growths that its competing phases allow, the one that needs the least of those gases is taken, whether or not it is the best. These energies put the crystal 235 meV per atom above its competing phases of other formulas, so it is taken as level with them, which narrows the chemical potentials' range or fixes them.", "The following capture's numbers are only for information, and aren't settled, since the carrier is loosely trapped, and in GaN such a one's emission came out 0.8 eV too low. At a charge of 0 the defect can capture an electron from the conduction-band bottom, which frees 2.11 eV. The atoms then move, by 4.6 amu^½ Å in mass-weighted distance, and give 0.75 eV to phonons, so the emission peaks at 1.36 eV. Of that relaxation, 0.23 eV is the correction for the cell's size, mostly for the ions' polarisation beyond it. The motion and its forces are only those within the cell. By the forces that set off that motion, the phonons' mean energy is 75 meV, and so the Huang–Rhys factor is 10. That makes the band 0.56 eV wide at half its height in the cold, and 0.59 eV at 300 K. The two states' parabolas cross 0.62 eV up, which is the classical barrier to capture without light. Any error in HSE06's gap passes into these energies.", "At a charge of +1 and −1 at least one starting structure didn't settle, or rearranged the whole cell, and is left out.", "By this method a hole also traps itself in the perfect crystal, by 0.26 eV, so no more than the rest of its depth binds it to the defect.", "These numbers aren't settled, and are only for information. Counted from the valence-band top, the runs put the level (+1/0) at 1.21 eV.", "With the Fermi level less than 0.50 eV below the conduction-band bottom its energy is below zero, so it would form until it had pushed the Fermi level back. No growth is in equilibrium with so unstable a crystal. Its own atoms' chemical potentials are on average 0.24 eV higher than those that are used, and one element's may be many times that, which would shift the formation energies, but not the levels.", "Only the nearest neighbours are listed, so longer bonds may be left out. HSE06 often makes so wide a gap too narrow, by a few tenths of an eV or, in the widest, by over 2 eV, so levels may lie further from one edge or both than is given, and one just inside the true gap may be missed. The edges' error also passes into the formation energies of charged states, and of those with a shallow or localised carrier."]}, "run_times": {"this_property": ["Our DFT code, r²SCAN single point, 2 runs (72 atoms): 11 s (18 k-points) and 20 s (60 k-points) on 16 vCPUs (AMD EPYC).", "Our DFT code, r²SCAN single point with band energies, 5 runs (72 atoms): from 12 s (24 k-points, bands at 4 k-points) to 28 s (18 k-points, bands at 47 k-points) on 16 vCPUs (AMD EPYC), summing to 1.8 min.", "Our DFT code, HSE06 single point with band energies (72 atoms, 8 k-points, bands at 1 k-point): 2.1 min on 32 vCPUs (Intel Xeon).", "Our DFT code, r²SCAN DFPT Γ-point phonons, permittivity and Born charges with their ground state (72 atoms, 18 k-points, further k-points of its own for the field's response): 3.9 min on 16 vCPUs (AMD EPYC).", "pydefect, finite-size charge corrections, 41 runs: 2 to 6 s each on 4 vCPUs, summing to 2.2 min.", "Our DFT code, r²SCAN+rVV10 single point, 5 runs (72 atoms, 1 k-point): from 16 s to 34 s (spin-polarised) on 4 vCPUs (Intel Xeon), summing to 1.8 min.", "Our DFT code, r²SCAN+rVV10 single point with band energies, 2 runs (72 atoms, 24 k-points): 51 s (bands at 4 k-points) and 67 s (bands at 11 k-points) on 4 vCPUs (Intel Xeon).", "Its runs, timed or not, include those on the perfect crystal, and any on an element, but not those behind its hull of competing phases."]}}